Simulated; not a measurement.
{"material": "amorphous Y₀.₉B₀.₁O₁.₅ on GaN", "family": "amorphous insulators on GaN and silicon carbide", "design": {"channel": "GaN", "host": "Y", "guest": "B", "share": 0.1, "nitrogen": 0}, "what": "one cell of amorphous Y₀.₉B₀.₁O₁.₅", "formula": "Y36B4O60", "method": "Quenched from the melt with the learned potential PET-MAD, which also gave the vibrations, and relaxed with its cell in r²SCAN (our DFT code). The gap with vibrations is from one snapshot, so its difference from the gap at rest is noisy. A gap is at Γ. It passes over one filled level for every 20 anions, and up to as many empty ones that are spread over fewer than ten atoms. The optical permittivity is from r²SCAN in VASP.", "check_against_measurements": {"summary": "Barriers for holes were compared with 18 photoemission values from three groups, mostly of simple oxides on GaN. A change of insulator within one group's values was 0.63 eV off, against 1.03 eV for predicting no change, but among the metal oxides alone it was hardly better than predicting no change. Barriers for electrons failed the same check (1.6 eV off, no better than no change), and oxynitrides, the interface's own dipole and the other properties are unchecked.", "properties": {"barrier for holes": {"bar": "missed, with an error in a change of 0.63 eV, where 0.5 was allowed and predicting no change gives 1.03", "least_change_taken_as_resolved": "0.65 eV"}}, "failed": {"barrier for electrons": "an error in a change of 1.63 eV, against a bar of 0.50 and 1.60 for predicting no change"}}, "known_limit": "Against 12 measured cases on GaN and SiC, ten of this method's conduction edges were within about 0.8 eV, as often high as low. MgO's was about 3 eV too low, and that of an oxide of Al and Ti 1.5 eV too high. So a change in the barrier for electrons between insulators was no better than predicting none.", "caveats": ["By our own rule, a cell is partly crystallised if its cations' strongest Bragg peak is over half a perfect crystal's. Glassy ones have 0.15 to 0.4 of it, and some lie between.", "The hybrid's gaps of these glasses can miss those of real films by about 2 eV either way. Silica's is 9.9 eV against a measured 8.9 (Afanas'ev and Stesmans, 2000), and MgO's barriers on GaN are 2.3 eV for holes and 0.1 for electrons, against a measured 1.2 and 2.8 (Supardan and colleagues, 2019)."], "quench_ps": 13.8, "partly_crystallised": false, "density_g_cm3": 4.882, "optical_permittivity_zz": 3.713, "gap_ev": {"r2scan": 4.333, "hse06": 5.34, "dielectric_dependent_pbe0": 6.25, "dielectric_dependent_pbe0_with_vibrations": 5.923}, "cations": {"B": {"anions_around": 3.25, "median_bond_angstrom": 1.381}, "Y": {"anions_around": 6.389, "median_bond_angstrom": 2.295}}, "largest_force_left_ev_angstrom": 0.039, "structure_from_learned_potential": {"lattice_angstrom": [[11.362, 0.0, 0.0], [0.0, 11.362, 0.0], [0.0, 0.0, 11.362]], "sites_fractional": [["O", 0.4375, 0.23, 0.6889], ["Y", 0.9725, 0.1184, 0.3691], ["Y", 0.2066, 0.5125, 0.8307], ["Y", 0.3557, 0.3111, 0.0386], ["O", 0.5636, 0.8074, 0.2017], ["O", 0.3836, 0.1553, 0.8812], ["O", 0.8131, 0.4046, 0.993], ["Y", 0.2765, 0.0044, 0.7798], ["Y", 0.9613, 0.2707, 0.9171], ["Y", 0.6796, 0.7766, 0.0033], ["O", 0.0281, 0.9257, 0.0568], ["O", 0.8593, 0.4765, 0.4527], ["Y", 0.1441, 0.7818, 0.9798], ["Y", 0.4793, 0.7516, 0.763], ["O", 0.8426, 0.1529, 0.0075], ["O", 0.3854, 0.4248, 0.5252], ["O", 0.3602, 0.5996, 0.7119], ["O", 0.6537, 0.0585, 0.6682], ["Y", 0.6921, 0.2617, 0.0407], ["O", 0.0573, 0.6875, 0.1209], ["Y", 0.9261, 0.5537, 0.0725], ["B", 0.5612, 0.5118, 0.9847], ["O", 0.5061, 0.8299, 0.9316], ["O", 0.7117, 0.9191, 0.8733], ["O", 0.113, 0.6765, 0.83], ["Y", 0.218, 0.6899, 0.2461], ["O", 0.2362, 0.4623, 0.0277], ["Y", 0.7004, 0.0035, 0.2607], ["O", 0.2564, 0.9423, 0.9604], ["Y", 0.1474, 0.0798, 0.0495], ["O", 0.3615, 0.9511, 0.476], ["O", 0.5668, 0.5407, 0.8646], ["Y", 0.9838, 0.7342, 0.6985], ["O", 0.6657, 0.4388, 0.6602], ["O", 0.0505, 0.4465, 0.9315], ["O", 0.8994, 0.9171, 0.716], ["O", 0.1892, 0.151, 0.6986], ["Y", 0.4021, 0.8701, 0.0874], ["O", 0.077, 0.7882, 0.3383], ["O", 0.7837, 0.9003, 0.1077], ["O", 0.2972, 0.7189, 0.071], ["Y", 0.4779, 0.8155, 0.3826], ["Y", 0.7371, 0.8902, 0.6067], ["O", 0.3381, 0.3328, 0.2332], ["Y", 0.0268, 0.0537, 0.664], ["O", 0.6203, 0.9423, 0.4465], ["B", 0.4742, 0.1019, 0.158], ["O", 0.6414, 0.7342, 0.6725], ["O", 0.0977, 0.0267, 0.4771], ["B", 0.3891, 0.2421, 0.7992], ["O", 0.0498, 0.413, 0.137], ["O", 0.3073, 0.8797, 0.2566], ["Y", 0.7742, 0.5015, 0.8273], ["O", 0.8792, 0.3206, 0.7526], ["O", 0.1222, 0.1391, 0.24], ["O", 0.0976, 0.6834, 0.5564], ["O", 0.6092, 0.2431, 0.4899], ["O", 0.3193, 0.7081, 0.4247], ["O", 0.1502, 0.2709, 0.0128], ["Y", 0.2463, 0.2755, 0.5772], ["O", 0.8718, 0.9611, 0.3337], ["O", 0.446, 0.9419, 0.7179], ["O", 0.5298, 0.3993, 0.0203], ["O", 0.5981, 0.5945, 0.0636], ["O", 0.3584, 0.1902, 0.4498], ["Y", 0.572, 0.0407, 0.8492], ["Y", 0.2901, 0.0642, 0.3232], ["Y", 0.9733, 0.6379, 0.4082], ["Y", 0.5005, 0.0731, 0.5407], ["O", 0.1452, 0.8984, 0.6849], ["Y", 0.469, 0.3331, 0.3759], ["Y", 0.6522, 0.6071, 0.2507], ["O", 0.5, 0.0924, 0.2753], ["Y", 0.1866, 0.8554, 0.4938], ["O", 0.8733, 0.2116, 0.5322], ["Y", 0.7564, 0.3147, 0.3891], ["O", 0.8523, 0.7423, 0.5265], ["O", 0.3508, 0.3552, 0.8289], ["Y", 0.7236, 0.6002, 0.5547], ["Y", 0.9397, 0.8343, 0.204], ["O", 0.6269, 0.4191, 0.2927], ["Y", 0.8779, 0.9834, 0.9374], ["O", 0.3556, 0.1015, 0.1251], ["O", 0.8264, 0.6579, 0.9378], ["O", 0.8887, 0.5613, 0.6865], ["O", 0.1477, 0.5352, 0.3587], ["O", 0.5629, 0.1012, 0.0752], ["O", 0.7872, 0.1822, 0.2632], ["Y", 0.9688, 0.3923, 0.5963], ["O", 0.8431, 0.6482, 0.2352], ["O", 0.0326, 0.09, 0.8698], ["O", 0.153, 0.4363, 0.6573], ["Y", 0.7163, 0.2392, 0.6716], ["Y", 0.1548, 0.3539, 0.2825], ["B", 0.1242, 0.4018, 0.0312], ["O", 0.0924, 0.2948, 0.4553], ["Y", 0.4796, 0.4413, 0.7015], ["O", 0.5935, 0.6574, 0.4215], ["O", 0.6491, 0.2223, 0.8555], ["Y", 0.2533, 0.569, 0.5326]]}, "structure_after_r2scan": {"lattice_angstrom": [[11.292, 0.027, 0.29], [0.027, 11.542, -0.556], [0.29, -0.556, 11.005]], "sites_fractional": [["O", 0.387, 0.1946, 0.7008], ["Y", 0.9802, 0.1046, 0.375], ["Y", 0.2169, 0.5476, 0.8597], ["Y", 0.3728, 0.3334, 0.0477], ["O", 0.5656, 0.8681, 0.1761], ["O", 0.3289, 0.1759, 0.9086], ["O", 0.7693, 0.4636, 0.0197], ["Y", 0.2667, 0.0246, 0.7778], ["Y", 0.0085, 0.2637, 0.8844], ["Y", 0.6897, 0.8093, 0.998], ["O", 0.0468, 0.9555, 0.1194], ["O", 0.8675, 0.4487, 0.4266], ["Y", 0.1231, 0.8186, 0.9594], ["Y", 0.4616, 0.7641, 0.7184], ["O", 0.859, 0.2229, 0.0001], ["O", 0.3883, 0.4045, 0.5344], ["O", 0.3662, 0.5908, 0.7285], ["O", 0.6612, 0.0508, 0.6653], ["Y", 0.6839, 0.2925, 0.0311], ["O", 0.0536, 0.7117, 0.0962], ["Y", 0.9299, 0.5771, 0.0423], ["B", 0.5519, 0.5487, 0.9927], ["O", 0.5263, 0.8499, 0.9008], ["O", 0.7252, 0.9938, 0.9434], ["O", 0.0829, 0.6744, 0.8329], ["Y", 0.2093, 0.6478, 0.1881], ["O", 0.2406, 0.4796, 0.0585], ["Y", 0.6866, 0.9898, 0.2754], ["O", 0.2683, 0.9431, 0.9471], ["Y", 0.1775, 0.0939, 0.0624], ["O", 0.3591, 0.9366, 0.4566], ["O", 0.5648, 0.541, 0.8679], ["Y", 0.9568, 0.7155, 0.6995], ["O", 0.6629, 0.4306, 0.6428], ["O", 0.0641, 0.4437, 0.9478], ["O", 0.8878, 0.8957, 0.6912], ["O", 0.1289, 0.1774, 0.7177], ["Y", 0.4035, 0.8452, 0.0649], ["O", 0.0906, 0.7553, 0.3345], ["O", 0.806, 0.8933, 0.1334], ["O", 0.2768, 0.7077, 0.9939], ["Y", 0.479, 0.7838, 0.3695], ["Y", 0.7531, 0.8782, 0.5549], ["O", 0.3449, 0.3117, 0.2363], ["Y", 0.0156, 0.0245, 0.6649], ["O", 0.6038, 0.9212, 0.4379], ["B", 0.4735, 0.111, 0.1539], ["O", 0.6329, 0.7368, 0.6347], ["O", 0.1086, 0.0071, 0.4718], ["B", 0.354, 0.2439, 0.8152], ["O", 0.0506, 0.4695, 0.1682], ["O", 0.3339, 0.7819, 0.2432], ["Y", 0.7598, 0.5007, 0.8196], ["O", 0.8757, 0.3289, 0.7601], ["O", 0.1367, 0.1449, 0.2556], ["O", 0.0934, 0.6653, 0.5549], ["O", 0.618, 0.2198, 0.483], ["O", 0.3587, 0.7228, 0.5287], ["O", 0.1458, 0.2931, 0.0606], ["Y", 0.236, 0.2763, 0.5905], ["O", 0.8558, 0.9504, 0.3904], ["O", 0.4369, 0.9574, 0.7104], ["O", 0.5241, 0.4511, 0.0536], ["O", 0.5773, 0.6484, 0.0643], ["O", 0.3583, 0.1732, 0.455], ["Y", 0.5764, 0.0455, 0.8523], ["Y", 0.2777, 0.0461, 0.3396], ["Y", 0.9896, 0.6015, 0.3859], ["Y", 0.4925, 0.057, 0.547], ["O", 0.1473, 0.8992, 0.6902], ["Y", 0.4776, 0.3006, 0.372], ["Y", 0.672, 0.5511, 0.2042], ["O", 0.5313, 0.1189, 0.2605], ["Y", 0.1935, 0.8248, 0.4946], ["O", 0.8746, 0.2136, 0.5203], ["Y", 0.7679, 0.2886, 0.3679], ["O", 0.8547, 0.7116, 0.4973], ["O", 0.3444, 0.3629, 0.8388], ["Y", 0.7181, 0.5848, 0.5278], ["Y", 0.945, 0.8258, 0.2369], ["O", 0.6452, 0.3662, 0.2526], ["Y", 0.8834, 0.0461, 0.0412], ["O", 0.3673, 0.0476, 0.1469], ["O", 0.8231, 0.6737, 0.9082], ["O", 0.8691, 0.5515, 0.6667], ["O", 0.1931, 0.5275, 0.3567], ["O", 0.5168, 0.1671, 0.056], ["O", 0.8305, 0.1391, 0.245], ["Y", 0.9674, 0.3895, 0.5939], ["O", 0.8499, 0.641, 0.2252], ["O", 0.0462, 0.07, 0.9075], ["O", 0.1514, 0.443, 0.6709], ["Y", 0.719, 0.2323, 0.6616], ["Y", 0.1573, 0.3465, 0.2793], ["B", 0.123, 0.4213, 0.0601], ["O", 0.0993, 0.294, 0.4583], ["Y", 0.4797, 0.4358, 0.7098], ["O", 0.5983, 0.6247, 0.3763], ["O", 0.6207, 0.2515, 0.8441], ["Y", 0.2609, 0.5595, 0.5457]]}, "run_times": ["r²SCAN and HSE06 on the channel's crystal in our DFT code (4 atoms): 11 s on 16 vCPUs (Intel Xeon).", "melt, quench and vibrations of the glass with PET-MAD, 6 runs (100 atoms): 1,810 to 1,949 s each on 4 vCPUs (AMD EPYC).", "r²SCAN relaxation of the glass in our DFT code, 6 runs (100 atoms): 137 to 576 s each on 16 vCPUs (Intel Xeon).", "levels of the glass in our DFT code, once with HSE06 and twice with dielectric-dependent PBE0, 6 runs (100 atoms): 255 to 721 s each on 16 vCPUs (Intel Xeon).", "melt and quench of the insulator on the channel with PET-MAD, 10 runs (282 atoms): 1,181 to 2,729 s each on 16 vCPUs (AMD EPYC).", "r²SCAN relaxation of the stack in our DFT code, 10 runs (372 atoms): 343 to 1,846 s each on 16 vCPUs (Intel Xeon)."]}